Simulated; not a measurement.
{"conductor": "OsAl (CsCl type)", "space_group": "Pm-3m (221)", "shape": "a free-standing (110) film", "atoms_in_the_bare_cut's_repeat": "Al5Os5", "nominal_thickness_nm_at_r²SCAN's_lattice": 1.06, "series": ["The (110) films of OsAl (CsCl type)", "Conductors' bare films of about 1.15 nm in thickness"], "about": "The ballistic conductance counts the channels that are open along the current, with the atoms at rest. It's the most that this perfect periodic structure could pass, with ideal contacts, and isn't a resistivity: a real line conducts far less once it's longer than a mean free path, and roughness can scatter its surface's states most.", "method": "Plane-wave PAW DFT in VASP, in r²SCAN, PBEsol, RPBE and PBEsol+SOC, at 450 eV, with the datasets Al and Os, about 15 Å of vacuum and no dipole correction. The structure is r²SCAN's, and in PBEsol and RPBE it's scaled evenly to that method's own bulk volume, without being relaxed again. PBEsol+SOC adds spin–orbit coupling to PBEsol's converged potential, without further self-consistency. The self-consistent run, which gives the work function, has a Gaussian smearing of 0.06 eV, and k-points that span 60 Å or more. In its fixed potential we took the bands and their slopes at 1381 k-points in r²SCAN, on a mesh that is 3 times as fine near the Fermi level. Our own script then continued each level linearly across its cell of that mesh, found the chemical potential at 300 K, and averaged the number of open channels over the electrons' energies. The bulk's values are calculated likewise, along the same direction. The nominal thickness is that of a layer that holds the conductor's atoms at the bulk's mean volume for an atom. The excess energy is at 0 K, over as much of the bulk crystal as its atoms make. 1 fΩ m² is 10⁻¹⁵ Ω m², and one quantum is 77.5 µS.", "structure_found_by": "It's a flat cut through the crystal. It keeps r²SCAN's bulk lattice along its plane, in the shortest repeat. PBEsol relaxed all its atoms, both as cut and from a shaken start with no symmetry. The shaken one ended no lower, to within 5 meV, so r²SCAN then relaxed the other. Longer repeats and other packings weren't searched, so it needn't be the lowest form, and a real film might reconstruct or break up. r²SCAN's relaxation has 0.1 eV of smearing, and k-points that span 40 Å or more. With those it also tried a start with parallel moments and one with mixed signs. No moment of 0.1 μB stayed that lowers the cell by 3 meV, so the final runs start with no spin.", "tests": "Our sums gave free electrons' exact conductance within 1% in one, two and three dimensions, but they can miscount at a node or a small gap, usually upwards, unless the mesh there is very fine. Several metals' bulk conductances are within about 1% of those that a second code, our DFT code, gave by another method, and CoSi's and CuAl2's within 3%. A finer mesh moved most tested bulks' by at most about 1%. In seven films, of Cu, Ru, Mo, NiAl, MoP, CoSi and NbAs, a cutoff of 600 eV, 5 Å more vacuum, denser k-points or a finer mesh for the bands moved r²SCAN's conductance by at most 1.1%, its excess energy by 0.4% and its work function by 0.03 eV (0.7%). ", "lab_check": "The conductance hasn't been checked against measurements. The work functions missed our check, on 24 clean faces of ten elements, in films of 1.5 nm or more, against Derry, Kern and Worth's recommended values (as arXiv:1902.07811 quotes them). On average r²SCAN's were 0.28 eV (5.9%) off, PBEsol's 0.20 eV (4.2%) and RPBE's 0.41 eV (8.7%), mostly too low, where our mark was 5%. Their changes between faces were 38 to 43% off, against a mark of 35%, though about 89% had the right sign.", "results": {"r²SCAN": {"ballistic_conductance_along": {"[001]": {"in_quanta_of_2e2_over_h_per_nm_of_width": 15.5, "per_area_of_the_cross_section_per_fOhm_m2": 1.14, "the_bulk's_per_fOhm_m2": 1.26, "over_the_bulk's": 0.903, "quanta_with_the_chemical_potential_shifted_by_eV": {"-0.2": 15.3, "-0.1": 15.3, "+0.1": 14.7, "+0.2": 13.7}, "conductivity_over_the_bulk's_if_all_states_had_one_lifetime": 0.65}, "[1-10]": {"in_quanta_of_2e2_over_h_per_nm_of_width": 13.1, "per_area_of_the_cross_section_per_fOhm_m2": 0.955, "the_bulk's_per_fOhm_m2": 1.36, "over_the_bulk's": 0.703, "quanta_with_the_chemical_potential_shifted_by_eV": {"-0.2": 13.5, "-0.1": 13.8, "+0.1": 11.8, "+0.2": 11.3}, "conductivity_over_the_bulk's_if_all_states_had_one_lifetime": 0.529}}, "density_of_states_at_the_chemical_potential_per_eV_and_atom_of_the_conductor": 0.926, "the_bulk's_density_of_states": 0.623, "work_function_eV": 4.91, "excess_energy_eV_per_atom": 0.42, "excess_energy_per_nominal_surface_J_m2": 2.65}, "PBEsol": {"lengths_scaled_by": 0.9991, "ballistic_conductance_along": {"[001]": {"in_quanta_of_2e2_over_h_per_nm_of_width": 15.4, "per_area_of_the_cross_section_per_fOhm_m2": 1.13, "the_bulk's_per_fOhm_m2": 1.27, "over_the_bulk's": 0.89, "quanta_with_the_chemical_potential_shifted_by_eV": {"-0.2": 15.2, "-0.1": 15.2, "+0.1": 14.6, "+0.2": 13.4}, "conductivity_over_the_bulk's_if_all_states_had_one_lifetime": 0.662}, "[1-10]": {"in_quanta_of_2e2_over_h_per_nm_of_width": 12.5, "per_area_of_the_cross_section_per_fOhm_m2": 0.918, "the_bulk's_per_fOhm_m2": 1.37, "over_the_bulk's": 0.67, "quanta_with_the_chemical_potential_shifted_by_eV": {"-0.2": 13.0, "-0.1": 13.2, "+0.1": 11.7, "+0.2": 11.4}, "conductivity_over_the_bulk's_if_all_states_had_one_lifetime": 0.504}}, "density_of_states_at_the_chemical_potential_per_eV_and_atom_of_the_conductor": 0.939, "the_bulk's_density_of_states": 0.643, "work_function_eV": 4.98, "excess_energy_eV_per_atom": 0.427, "excess_energy_per_nominal_surface_J_m2": 2.7}, "RPBE": {"lengths_scaled_by": 1.0117, "ballistic_conductance_along": {"[001]": {"in_quanta_of_2e2_over_h_per_nm_of_width": 15.1, "per_area_of_the_cross_section_per_fOhm_m2": 1.09, "the_bulk's_per_fOhm_m2": 1.23, "over_the_bulk's": 0.888, "quanta_with_the_chemical_potential_shifted_by_eV": {"-0.2": 15.0, "-0.1": 15.0, "+0.1": 14.5, "+0.2": 13.3}, "conductivity_over_the_bulk's_if_all_states_had_one_lifetime": 0.658}, "[1-10]": {"in_quanta_of_2e2_over_h_per_nm_of_width": 12.3, "per_area_of_the_cross_section_per_fOhm_m2": 0.889, "the_bulk's_per_fOhm_m2": 1.33, "over_the_bulk's": 0.667, "quanta_with_the_chemical_potential_shifted_by_eV": {"-0.2": 12.8, "-0.1": 13.1, "+0.1": 11.5, "+0.2": 11.0}, "conductivity_over_the_bulk's_if_all_states_had_one_lifetime": 0.506}}, "density_of_states_at_the_chemical_potential_per_eV_and_atom_of_the_conductor": 0.973, "the_bulk's_density_of_states": 0.683, "work_function_eV": 4.75, "excess_energy_eV_per_atom": 0.363, "excess_energy_per_nominal_surface_J_m2": 2.24}, "PBEsol+SOC": {"lengths_scaled_by": 0.9991, "ballistic_conductance_along": {"[001]": {"in_quanta_of_2e2_over_h_per_nm_of_width": 13.8, "per_area_of_the_cross_section_per_fOhm_m2": 1.01, "the_bulk's_per_fOhm_m2": 1.21, "over_the_bulk's": 0.833, "quanta_with_the_chemical_potential_shifted_by_eV": {"-0.2": 13.9, "-0.1": 13.8, "+0.1": 13.0, "+0.2": 11.9}, "conductivity_over_the_bulk's_if_all_states_had_one_lifetime": 0.589}, "[1-10]": {"in_quanta_of_2e2_over_h_per_nm_of_width": 11.0, "per_area_of_the_cross_section_per_fOhm_m2": 0.806, "the_bulk's_per_fOhm_m2": 1.25, "over_the_bulk's": 0.645, "quanta_with_the_chemical_potential_shifted_by_eV": {"-0.2": 10.8, "-0.1": 11.3, "+0.1": 10.5, "+0.2": 9.96}, "conductivity_over_the_bulk's_if_all_states_had_one_lifetime": 0.476}}, "density_of_states_at_the_chemical_potential_per_eV_and_atom_of_the_conductor": 0.79, "the_bulk's_density_of_states": 0.63}}, "agreement_on_the_conductance_per_area": {"[001]": {"range_across_methods_as_percent_of_their_mean": 12, "it_is": "below the bulk's in every method"}, "[1-10]": {"range_across_methods_as_percent_of_their_mean": 17, "it_is": "below the bulk's in every method"}}, "inside_the_film": {"about": "In r²SCAN. The shares of the conductance along [001] weigh each state by its projections on the atoms' spheres, which favour d orbitals.", "layers": 5, "spacings_of_the_top_layers_in_the_bulk_and_here_A": [[2.12, 2.123], [2.12, 2.106], [2.12, 2.106]], "percent_of_the_conductance_by_layer_from_the_top": [["AlOs", 23.3], ["AlOs", 19.6], ["AlOs", 14.0], ["AlOs", 19.6], ["AlOs", 23.3]]}, "structure_in_r²SCAN": {"repeat_A": [[2.9976, 0.0, 0.0], [0.0, 4.2392, 0.0]], "currents'_directions": {"[001]": [1.0, 0.0, 0.0], "[1-10]": [0.0, 1.0, 0.0]}, "atoms_A": [["Os", 1.499, 2.12, 7.547], ["Al", 0.0, 0.0, 7.494], ["Os", 1.499, 0.0, 9.647], ["Al", 0.0, 2.12, 9.64], ["Os", 1.499, 2.12, 11.75], ["Al", 0.0, 0.0, 11.75], ["Os", 1.499, 0.0, 13.853], ["Al", 0.0, 2.12, 13.86], ["Os", 1.499, 2.12, 15.953], ["Al", 0.0, 0.0, 16.006]]}, "run_times": ["r²SCAN relaxation of a bulk crystal, in VASP (2 atoms): 13 s on 16 vCPUs (AMD EPYC).", "r²SCAN bands of a bulk crystal, in VASP (2 atoms): 427 s on 16 vCPUs (AMD EPYC).", "PBEsol relaxation of a bulk crystal, in VASP, 2 runs (2 atoms): 7 to 10 s each on 16 vCPUs (AMD EPYC, Intel Xeon).", "PBEsol bands of a bulk crystal, in VASP (2 atoms): 176 s on 16 vCPUs (AMD EPYC).", "RPBE relaxation of a bulk crystal, in VASP, 2 runs (2 atoms): 8 to 12 s each on 16 vCPUs (AMD EPYC).", "RPBE bands of a bulk crystal, in VASP (2 atoms): 134 s on 16 vCPUs (Intel Xeon).", "PBEsol bands with spin–orbit coupling of a bulk crystal, in VASP (2 atoms): 697 s on 16 vCPUs (AMD EPYC).", "PBEsol relaxation of a film, in VASP, 2 runs (10 atoms): 150 to 216 s each on 16 vCPUs (AMD EPYC).", "r²SCAN relaxation of a film, in VASP (10 atoms): 356 s on 16 vCPUs (Intel Xeon).", "r²SCAN single point of a film, in VASP, 2 runs (10 atoms): 674 to 1,229 s each on 16 vCPUs (AMD EPYC).", "r²SCAN bands of a film, in VASP (10 atoms): 4,488 s on 16 vCPUs (Intel Xeon).", "r²SCAN single point of a bulk crystal, in VASP (2 atoms): 202 s on 16 vCPUs (AMD EPYC).", "PBEsol bands of a film, in VASP (10 atoms): 1,579 s on 16 vCPUs (AMD EPYC).", "PBEsol single point of a bulk crystal, in VASP (2 atoms): 40 s on 16 vCPUs (Intel Xeon).", "RPBE bands of a film, in VASP (10 atoms): 1,436 s on 16 vCPUs (AMD EPYC).", "RPBE single point of a bulk crystal, in VASP (2 atoms): 67 s on 16 vCPUs (Intel Xeon).", "PBEsol bands with spin–orbit coupling of a film, in VASP (10 atoms): 9,378 s on 16 vCPUs (Intel Xeon)."]}